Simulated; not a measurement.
{"formula": "Ga7BN8", "space_group": "Cm", "property": "point defect", "of": {"defect": "O on N's site", "site": ["N", "4b", 0.0777, 0.2775, 0.5267]}, "method": {"name": "HSE06 supercell at one k-point, with the atoms relaxed from where r²SCAN left them after a search in PBEsol, and corrected for its size, with r²SCAN's changes of energy in a larger supercell of 128 atoms", "program": "VASP 6.6.1, with our DFT code for the band gap and the permittivities, and pydefect 0.10.1 for the correction", "known_error": "Twenty donors' levels were 0.13 eV from measured ones on average, but the eight deeper than 0.1 eV were 0.3 off and the worst 1.2; those tests had no larger supercell and no relaxation in the hybrid."}, "notes": ["Only the nearest neighbours are listed, so longer bonds may be left out. An element's sites are numbered in the order in which the structure lists them.", "The remaining notes are on the crystal's structure and ground state.", "The gap in r²SCAN is typically 20 to 30% too narrow, by our tests."], "caution": "Some of these results are doubtful; see the notes after them.", "structure": {"cell": {"a": 10.127, "b": 6.215, "c": 7.377, "beta": 133.1}, "sites": [["Ga", "2a", 0, 0, 0], ["Ga", "2a", 0.0972, 0, 0.6761], ["Ga", "2a", 0.5184, 0, 0.0025], ["Ga", "4b", 0.2661, 0.2506, 0.5136], ["Ga", "4b", 0.3446, 0.2446, 0.1737], ["B", "2a", 0.5934, 0, 0.6744], ["N", "2a", 0.3287, 0, 0.0038], ["N", "2a", 0.4301, 0, 0.6711], ["N", "2a", 0.792, 0, 0.9683], ["N", "2a", 0.9101, 0, 0.6752], ["N", "4b", 0.0777, 0.2775, 0.5267], ["N", "4b", 0.1548, 0.2452, 0.1754]], "relaxed_in": "r²SCAN", "starting_structure": "an ordered model of a disordered alloy, made by putting other elements into a structure from the Materials Project or the Crystallography Open Database and relaxing it with the learned potential PET-OMat"}, "values": {"host_band_gap_eV": 3.43, "stable_charges": [1, -1], "further_charges_may_be_stable": true, "transition_levels": [{"charges": "+1/-1", "above_valence_band_eV": 3.36, "below_conduction_band_eV": 0.06}]}, "ground_state": {"method": "r²SCAN", "program": "our DFT code", "energy_above_hull_meV_per_atom": 136, "magnetic_order": "none"}, "notes_on_the_results": {"notes": ["Charges from +1 to −1 were calculated, in a supercell of 64 atoms whose images lie 9.6 Å apart. There, at one mean-value k-point, away from Γ, VASP relaxed 36 defect structures with PBEsol, and then, with r²SCAN, the best at each charge that the defect held. A relaxation stops, often at its first step in the second functional, once it is predicted to gain under 4 meV more in the first or 8 meV in the second, and that gain is counted. One that runs out of steps may have up to 50 meV left. The size correction (after Kumagai and Oba) uses a static permittivity of 10.2 to 10.7 by axis. Each of three sites of N had its own search through the charges. The numbers here are for the site N5, on which the defect costs least in r²SCAN, to within 0.05 eV, at a charge of −1. Of the six sites that N has, only three were calculated.", "VASP then relaxed the perfect cell and three of the defect's structures in HSE06, on the same lattice. The perfect cell's atoms moved by up to 0.01 Å, which gained 0.00 eV, and the defect's structures were given the same moves beforehand. The valence-band top is the perfect cell's highest level, moved by r²SCAN's step from its k-point to the true top. The gap of 3.43 eV is HSE06's by our DFT code on r²SCAN's structure, plus the 0.03 eV by which relaxing widened it at the cell's k-point.", "With r²SCAN, VASP also relaxed the states that are stable or nearly so in a larger supercell, of 128 atoms whose images lie 11.9 Å apart, and corrected them likewise. That changed their energies by +0.09 eV at +1, +0.08 eV at 0 and +0.25 eV at −1. HSE06 wasn't run in that cell, and its energies at those charges are given the same changes.", "As the Fermi level rises through the gap, the defect's charge goes from +1 to −1. (+1/−1) lies 3.36 eV above the valence-band top and 0.06 eV below the conduction-band bottom. It takes more than one electron at once, but there the charge 0 lies 0.03 eV higher by a hydrogen-like estimate, so near that a negative U isn't shown.", "Counting from the valence-band top, the study from r²SCAN's energies, in HSE06's gap of 3.40 eV on r²SCAN's structure, has (+1/−1) at 3.29 eV.", "At a charge of +1, it has 3 Ga at 1.90 Å, where N had 1 B at 1.70 Å and 3 Ga at 1.99 Å (of which 1 B is now 2.87 Å away), and lies 0.7 Å off the site. At a charge of −1, it has 1 B at 1.47 Å and 2 Ga at 2.09 to 2.19 Å, where N had 1 B at 1.70 Å and 3 Ga at 1.99 Å (of which 1 Ga is now 2.22 Å away), and lies 0.4 Å off the site.", "The defect's own relaxation in HSE06 gained 0.01 eV at +1, 0.02 eV at 0 and 0.02 eV at −1.", "The levels on the other sites are only for information, and are from r²SCAN's energies in the first supercell, counted from HSE06's valence-band top. On N6 it costs 0.72 eV more in mid-gap, and has (+1/0) shallow, about 0.029 eV from the conduction-band bottom by a hydrogen-like model. On N2 it costs 0.50 eV more in mid-gap, and has (+1/−1) at 3.21 eV.", "The level (+1/−1) lies so near the conduction-band bottom that the charge −1 may not be stable. HSE06 often makes so wide a gap too narrow, by a few tenths of an eV or, in the widest, by over 2 eV, so levels may lie further from one edge or both than is given, and one just inside the true gap may be missed."]}, "run_times": {"this_property": ["Our DFT code, r²SCAN single point (16 atoms, 63 k-points): 9 s on 4 vCPUs (AMD EPYC 9R45).", "Our DFT code, HSE06 single point with band energies (16 atoms, 63 k-points, bands at 2 k-points): 90 s on 16 vCPUs (AMD EPYC).", "Our DFT code, r²SCAN single point with band energies (16 atoms, 108 k-points, bands at 4 k-points): 35 s on 4 vCPUs (Intel Xeon).", "Our DFT code, r²SCAN DFPT Γ-point phonons, permittivity and Born charges with their ground state (16 atoms, 100 k-points, further k-points of its own for the field's response): 64 s on 16 vCPUs (AMD EPYC).", "pydefect, finite-size charge corrections, 41 runs: 2 to 4 s each on 4 vCPUs, summing to 97 s.", "Its runs, timed or not, include those on the perfect crystal, and the semilocal search for the defect's structures."]}}